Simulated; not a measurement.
{"formula": "FeTi4S8", "space_group": "C2/m", "property": "core-level shift in X-ray photoemission", "of": {"line": "S 2p", "reference": "2H-TaS₂, in space group 194"}, "method": {"name": "r²SCAN without spin–orbit coupling, with a core electron lifted to the Fermi level on one atom in a supercell of 52 atoms, and the valence electrons relaxed (ΔSCF). Our own script subtracts the reference crystal's result", "program": "VASP 6.6.1", "known_error": "Our only tests on magnets were ten lines of Fe, Co, Ni, NiO, Co₃Sn₂S₂, CuBi₂O₄ and VN (to which r²SCAN gives moments), of which divalent Cu's lay 1.5 eV below the measured one, and the others from 0.7 below to 0.4 above, while in ionic oxides without moments most lines were about 1 eV too high."}, "notes": ["The sites of S are numbered as the structure lists them, and a value without a site is the mean over its atoms.", "A positive shift is a higher binding energy than the reference's. The initial-state part is from the level's depth in the ground state, and the screening part is positive where the hole is screened less well than in the reference. Satellites, vibrations and surfaces are left out.", "The level's depth is from the crystal's own cell, and the screening part from two runs of the supercell with the same settings, with the hole and without. There the hole's atom is a species of its own, and the others may have softer PAW files.", "The reference was calculated at its measured structure.", "The remaining notes are on the crystal's structure and ground state.", "Without a U, r²SCAN can turn an insulating sulfide or selenide with moments into a metal, as r²SCAN did GaV₄S₈ in our tests, though most such metals had no gap in HSE06 either.", "r²SCAN can give a metal moments that are too large, or that the real one lacks, and can choose the wrong order."], "structure": {"cell": {"a": 11.51, "b": 6.867, "c": 8.221, "beta": 133.82}, "sites": [["Fe", "2a", 0, 0, 0], ["Ti", "4h", 0, 0.2598, 0.5], ["Ti", "4i", 0.2551, 0, 0.0065], ["S", "4i", 0.0356, 0, 0.331], ["S", "4i", 0.459, 0, 0.6675], ["S", "8j", 0.2091, 0.2481, 0.1684]], "relaxed_in": "r²SCAN", "starting_structure": "a calculated one from the Materials Project"}, "values": {"binding_energy_from_the_fermi_level_eV": 161.3, "binding_energy_shift_eV": 0.49, "initial_state_part_eV": 0.55, "screening_part_eV": -0.06, "binding_energy_from_the_fermi_level_by_site_eV": {"S1": 161.34, "S2": 161.05, "S3": 161.39}, "binding_energy_shift_by_site_eV": {"S1": 0.53, "S2": 0.24, "S3": 0.58}, "initial_state_part_by_site_eV": {"S1": 0.58, "S2": 0.36, "S3": 0.62}, "screening_part_by_site_eV": {"S1": -0.05, "S2": -0.12, "S3": -0.04}, "counted_from": "the Fermi level", "reference_counted_from": "the Fermi level"}, "ground_state": {"method": "r²SCAN", "program": "our DFT code", "energy_above_hull_meV_per_atom": 0, "magnetic_order": "ferromagnetic"}, "notes_on_the_results": {"notes": ["The spins were started in the crystal's ferromagnetic order. The reference, 2H-TaS₂, is calculated with no moments allowed, so any shift includes what the moments themselves do."]}, "run_times": {"this_property": ["VASP, r²SCAN ground state with its core levels, 2 runs: 26 s (6 atoms, 900 k-points) and 29 min (13 atoms, 360 k-points, spin-polarised) on 16 vCPUs.", "VASP, r²SCAN ΔSCF core-level binding energy from a ground state and a core-hole run, 4 runs: from 13 min (54 atoms, 48 k-points) to 44 min (52 atoms, 3×3×3 k-mesh, spin-polarised) on 16 vCPUs, summing to 1.9 h.", "Together these used 39 vCPU-hours.", "Its runs, timed or not, include those on its reference."]}}